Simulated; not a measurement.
{"property": "adsorption energy", "adsorbate": "Pt(MeCp)Me3", "adsorbate_name": "trimethyl(methylcyclopentadienyl)platinum", "adsorbate_formula": "C9H16Pt", "surface": "W(110), with half a layer of O in threefold hollows (2×1)", "series": ["Adsorption of Pt(MeCp)Me3 on metals with adsorbed O, changing the metal, with its usual cover of O"], "definition": "The energy of the slab with one adsorbate, less those of the relaxed clean slab and the free adsorbate, so that a negative one means binding. It has no zero-point, thermal or spin–orbit term.", "method": "Plane-wave PAW DFT, with a dipole correction and Gaussian smearing of 0.2 eV, extrapolated to none. r²SCAN+rVV10 relaxed the slabs at a cutoff of 570 eV with a Γ-centred 3×3 mesh. rev-vdW-DF2 and vdW-DF2 each relaxed the lowest structure and its references again, with no search of its own (so a looser form may be lower in it) and with the slab scaled to its own lattice, at 510 eV (570 for vdW-DF2). The free adsorbate is in a box, at Γ with 0.01 eV of smearing, relaxed from a conformer that the learned potential OrbMol chose. The DFT code's cutoffs are the middle of a smooth edge, and its single points have its search for lower electronic states. The slab's runs have no spin.", "slab": "The slab was cut from the bulk crystal, with 4 atomic layers. The lowest 2 are held at the bulk's places. Its cell has 64 W and 8 O, and one adsorbate on one side, which is 0.88 per nm².", "search": "The learned potential PET-MAD with D3 and another learned potential proposed poses from 240 starts and 48 further moves. DFT took a few steps in 14 trials, and went on to relax 4. The search was for the whole molecule, and didn't look for its reactions, whose products may lie much lower. A further search with PET-MAD, from 80 more starts, let the molecule's ligands slip on its metal, and DFT's trials include its best whole poses. Starts were put in contact, so a barrier may lie between the gas and a structure here.", "known_errors": "This sort of face wasn't checked against measurements. On others r²SCAN+rVV10 mostly bound small adsorbates too strongly, with mean errors of 23% for atoms, radicals and CO on bare metals, 31% for other molecules there and 41% on bare conducting compounds. Against the RPA on its own structures, on Cu, Ru, Mo and TiN, r²SCAN+rVV10 bound molecules more strongly by 0.42 eV on average (44%, in 38 cases), and atoms and radicals by 0.45 eV (12%, in 17). rev-vdW-DF2 did so by 21% and 13%. In 70 random cases, two searches that were at least as thorough as this one differed by over 0.05 eV in five (by up to 1.2 eV, or about 50%), and in a sixth only one of them found a minimum with the molecule whole. So a lower structure is missed in a few per cent or more. In 25 cases, 1.3 to 2 times the area moved the energy by 0.02 eV on average (1%), and 0.19 at most. On ten metallic faces two more held layers moved CO's and O's energies by 0.06 eV on average (2%), and by 0.13 at most.", "adsorption_energy_eV": {"r²SCAN+rVV10": -0.96, "rev-vdW-DF2": -0.79, "vdW-DF2": -0.71}, "agreement": "The 3 functionals agree on the sign. They span 0.25 eV, or 26% of r²SCAN+rVV10's value.", "log10_of_the_desorption_rate_per_s": {"about": "Only an estimate, which takes the binding energy for the barrier. Its prefactor of 1e16 per second is assumed, and could be off by two or three powers of ten. Each 0.1 eV of error in the energy is about another, and r²SCAN+rVV10 mostly binds too strongly, so the true rate is probably higher, and may lie outside the range. A reaction may come first.", "150 °C": {"r²SCAN+rVV10": 5, "range_over_the_functionals": [5, 8]}, "300 °C": {"r²SCAN+rVV10": 8, "range_over_the_functionals": [8, 10]}}, "in_r²SCAN+rVV10": {"geometry": {"about": "A bond here is a distance within 0.4 Å of the sum of two covalent radii, or 0.3 Å with H.", "binding": "No atom of it is within bonding distance of the surface, and it has no ordinary hydrogen bond.", "pair_that_comes_nearest_to_a_bond_ang": {"adsorbate C to surface W": 3.17}, "height_of_its_lowest_C_over_the_outermost_O_ang": 1.88, "its_most_changed_bonds_free_and_adsorbed_ang": {"Pt–C": [[2.328, 2.357], [2.327, 2.35], [2.349, 2.365], [2.325, 2.337]], "C–C": [[1.413, 1.428], [1.434, 1.439], [1.428, 1.431], [1.431, 1.428]]}, "largest_move_in_the_slab_but_for_H_ang": {"O": 0.05}, "shortest_distance_to_its_periodic_images_ang": 5.31}, "parts_of_the_energy_eV": {"straining_the_slab": 0.03, "straining_the_adsorbate": 0.03, "between_its_periodic_images_without_the_slab": -0.01, "joining_the_two_in_those_shapes": -1.01}, "rVV10's_term_within_the_whole_eV": -0.63, "bader_charges_e": {"net_on_the_adsorbate's_atoms": 0.14}, "dipole_of_the_free_adsorbate_debye": 1.8, "work_function_clean_and_covered_eV": [5.13, 4.52], "d_band_centre_of_the_clean_site_from_the_fermi_level_eV": {"W": -0.18}, "other_relaxed_structures": [{"binding": "No atom of it is within bonding distance of the surface, and it has no ordinary hydrogen bond.", "energy_from_the_same_zero_eV": -0.92}, {"binding": "1 of its H is bonded to 1 W of the surface.", "closest_bonds": ["adsorbate H (which had bonds to 1 C) to surface W (which had 1 O among its neighbours), 2.21 Å"], "energy_from_the_same_zero_eV": -0.9}], "structure": {"about": "In Å, from the slab's nearest atom, with z along the outward normal.", "cell_ang": [[10.951, 0.0, 0.0], [-3.65, 10.325, 0.0], [0.0, 0.0, 29.0]], "adsorbate": ["Pt -3.00 1.22 4.10", "C -3.25 -0.30 2.32", "C -4.55 0.21 2.62", "C -5.72 -0.60 3.07", "C -4.54 1.61 2.37", "C -3.24 1.97 1.88", "C -2.44 0.79 1.87", "H -2.94 -1.33 2.40", "H -6.52 0.04 3.44", "H -5.44 -1.30 3.86", "H -6.10 -1.18 2.23", "H -5.39 2.27 2.47", "H -2.88 2.97 1.69", "H -1.38 0.74 1.65", "C -3.73 0.35 5.81", "H -4.82 0.44 5.79", "H -3.34 0.84 6.71", "H -3.44 -0.70 5.81", "C -3.08 2.98 5.16", "H -4.12 3.20 5.41", "H -2.68 3.77 4.52", "H -2.49 2.93 6.07", "C -1.14 0.99 4.93", "H -0.49 1.78 4.56", "H -1.17 1.03 6.02", "H -0.75 0.02 4.61"], "nearest_atoms_of_the_slab": ["O 0.00 0.00 0.00", "O -0.88 2.61 0.00", "O -5.51 0.00 -0.02", "O -6.41 2.59 0.00", "O -1.84 5.16 0.00", "O -4.58 -2.58 0.00", "W -2.37 1.75 -1.17", "W -3.27 4.35 -1.21", "W -1.45 -0.82 -1.21", "W 0.49 1.66 -1.15", "W -4.99 1.66 -1.14", "W -6.93 -0.82 -1.21", "W -4.07 -0.93 -1.15"]}}, "as_the_other_functionals_relaxed_it": {"rev-vdW-DF2": {"lattice_longer_by_percent": 0.3, "distance_from_its_C_to_W_ang": 3.24}, "vdW-DF2": {"lattice_longer_by_percent": 2.7, "distance_from_its_C_to_W_ang": 3.56}}, "orbital_levels_from_the_vacuum_eV": {"about": "An empty level within 1.2 eV of the vacuum is left out.", "r²SCAN+rVV10": {"free_adsorbate": {"highest_filled": -5.28}}}, "runs_below": "They are those on the slab with its adsorbate, and any that ran out of memory. The references' had like inputs, and are left out with their warnings. The first steps were stopped after six on purpose, which the DFT code can call a failure.", "run_times": ["relaxations with a learned potential, and not DFT (98 atoms): 45 s on one shared H100.", "search for poses with the learned potential PET-MAD-S 1.6.0 and D3, 2 runs (98 atoms): 1,510 to 1,737 s each on 16 vCPUs (AMD EPYC).", "r²SCAN+rVV10 first steps from several poses in the DFT code, 4 runs (98 atoms): 1,836 to 5,966 s each on 8 vCPUs (AMD EPYC, Intel Xeon).", "r²SCAN+rVV10 relaxation, 7 runs (98 atoms): 323 to 6,220 s each on 8 vCPUs (AMD EPYC, Intel Xeon).", "r²SCAN+rVV10 single point, 4 runs (98 atoms): 260 to 1,085 s each on 16 vCPUs (AMD EPYC, Intel Xeon).", "run in the DFT code that needed more memory, 2 runs: 255 to 581 s each on 8 vCPUs (Intel Xeon).", "rev-vdW-DF2 relaxation (98 atoms): 4,007 s on 8 vCPUs (Intel Xeon).", "rev-vdW-DF2 single point (98 atoms): 98 s on 16 vCPUs (AMD EPYC).", "vdW-DF2 relaxation (98 atoms): 1,399 s on 16 vCPUs (AMD EPYC).", "vdW-DF2 single point (98 atoms): 116 s on 16 vCPUs (Intel Xeon)."]}